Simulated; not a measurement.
{"formula": "HgCdTe2", "space_group": "P3m1", "property": "point defect", "of": {"defect": "interstitial Te"}, "method": {"name": "r²SCAN+rVV10 supercell at one k-point, searched from several starting structures in PBEsol, corrected for its size, and set against HSE06's band edges", "program": "VASP 6.6.1, with our DFT code for the band edges and the permittivity, and pydefect 0.10.1 for the correction", "known_error": "This sort of defect wasn't checked systematically, but donors' levels deeper than 0.1 eV were 0.4 eV from measured ones on average, and anion vacancies' 0.6 eV; formation energies were 0.5 eV off for Schottky and Frenkel pairs, nearly all in halides, and a like calculation of neutral oxygen vacancies was 0.8 eV off."}, "notes": ["The remaining notes are on the crystal's structure and ground state.", "With spin–orbit coupling a gap in r²SCAN+rVV10 is usually too narrow, so it needn't be nearer the real one than the gap without."], "caution": "Some of these results are doubtful; see the notes after them.", "values": {"host_band_gap_eV": 0.61, "stable_charges": [2, 1, 0], "transition_levels": [{"charges": "+2/+1", "above_valence_band_eV": 0.06, "below_conduction_band_eV": 0.55}, {"charges": "+1/0", "above_valence_band_eV": 0.33, "below_conduction_band_eV": 0.28}], "formation_energy_with_fermi_level_at_valence_band_top_eV": {"+2": 1.15, "+1": 1.21, "0": 1.54}, "formation_energy_with_fermi_level_in_mid_gap_eV": 1.52, "growth_for_these_energies": {"favours_the_defect": "most", "chemical_potentials_from_elements_at_0_K_eV": {"Te": 0.0}, "in_equilibrium_with": ["the phases into which the crystal would decompose, in its place", "elemental Te"]}, "opposite_growth": {"chemical_potentials_from_elements_at_0_K_eV": {"Te": -0.32}, "in_equilibrium_with": ["the phases into which the crystal would decompose, in its place", "elemental Hg", "solid HgTe from the Materials Project"], "adds_to_formation_energy_eV": 0.32}, "unpaired_electrons": {"+2": 0, "+1": 1, "0": 0}, "capture_of_a_carrier": {"charge_before": 0, "captures": "hole", "zero_phonon_line_eV": 0.33, "relaxation_energy_eV": 0.26, "mean_phonon_energy_meV": 8, "huang_rhys_factor": 30.4, "classical_barrier_to_nonradiative_capture_eV": 0.01, "emission_peak_if_radiative_eV": null, "emission_width_at_300_K_eV": null}}, "structure": {"cell": {"a": 4.606, "c": 7.556}, "sites": [["Hg", "1a", 0, 0, 0], ["Cd", "1b", "1/3", "2/3", 0.4985], ["Te", "1a", 0, 0, 0.3747], ["Te", "1b", "1/3", "2/3", 0.8731]], "relaxed_in": "r²SCAN+rVV10", "starting_structure": "a calculated one from the Open Quantum Materials Database"}, "ground_state": {"method": "r²SCAN+rVV10", "program": "our DFT code", "energy_above_hull_meV_per_atom": 9, "magnetic_order": "none"}, "notes_on_the_results": {"notes": ["Charges from +2 to −2 were calculated, in a supercell of 48 atoms whose images lie 11.9 Å apart. There, at one mean-value k-point, away from Γ, VASP relaxed 16 defect structures with PBEsol, and then, with r²SCAN+rVV10, the best at each charge that the defect held. A relaxation stops, often at its first step in the second functional, once it is predicted to gain under 4 meV more in the first or 8 meV in the second, and that gain is counted. One that runs out of steps may have up to 50 meV left. The size correction (after Kumagai and Oba) uses a static permittivity of 14.0 to 14.4 by axis, from our DFT code's perturbation theory with r²SCAN. That functional gives this crystal a direct gap of only 0.24 eV, so the permittivity is a rough one, from a coarse k-mesh that avoids the points of high symmetry.", "Aligned by the mean electrostatic potential, HSE06's valence-band top lies 0.20 eV below r²SCAN+rVV10's, and its conduction-band bottom 0.21 eV above r²SCAN+rVV10's, whose gap is 0.20 eV with the supercell's settings. Spin–orbit coupling is left out, and may narrow that gap by up to a few tenths of an eV. Unless it is said below, a deep level stays put while those edges move, so its depth changes by that edge's shift.", "At a charge of 0, it has 1 Te at 2.73 Å, 1 Hg at 2.78 Å and 1 Cd at 2.86 Å, and one Te atom has moved 1.6 Å away from it. At a charge of +1, with one unpaired electron and 69% of the atoms' spin on two Te, it has 1 Te at 2.72 Å, 1 Hg at 2.84 Å and 1 Cd at 3.14 Å, and one Te atom has moved 1.5 Å away from it. At a charge of +2, it has 2 Te at 2.78 Å and 1 Hg at 2.96 Å, and one Hg atom has moved 1.7 Å away from it.", "These energies put the crystal 9 meV per atom above its competing phases of other formulas, which is within the functional's error, so it is taken as level with them, which narrows the chemical potentials' range or fixes them.", "At a charge of 0 the defect can capture a hole from the valence-band top, which frees 0.33 eV. The atoms then move, by 14.3 amu^½ Å in mass-weighted distance, and give 0.26 eV to phonons, so the emission peaks at 0.07 eV. Of that relaxation, 0.06 eV is the correction for the cell's size, mostly for the ions' polarisation beyond it. The motion and its forces are only those within the cell. By the forces that set off that motion, the phonons' mean energy is 8 meV, and so the Huang–Rhys factor is 30. That makes the band 0.11 eV wide at half its height in the cold, and 0.27 eV at 300 K. The two states' parabolas cross 0.01 eV up, which is the classical barrier to capture without light. Any error in HSE06's gap passes into these energies. Stiff modes rule the phonons' mean energy, so the Huang–Rhys factor is a lower bound. By these energies so much of what the capture frees goes to phonons that it would hardly give light, so its peak and width are only for information. In our tests in GaN, this method's emission peaks were 0.15 to 0.9 eV too low.", "That near the valence-band top, and at so high a charge, (+2/+1) may not lie in the gap at all, given the error of the correction for the cell's size. Not every starting structure settled in the search for a distortion that traps an electron at a charge of +2, so a lower state at a charge of +1 may have been missed.", "With the Fermi level at the valence-band top, the formation energy is 3.47 eV at a charge of −1 and 4.87 eV at −2. By these runs those charges are never stable, and in a larger cell the defect may not keep them.", "The level (+2/+1) lies inside r²SCAN's own valence band, and would leave the gap if it moved with that edge to HSE06's. Each charge's spin was chosen at a k-point that splits degenerate levels, and in PBEsol unless another came close there, so a higher one may be the true one. Only its likeliest places were calculated, so a lower one may have been missed. Only the nearest neighbours are listed, so longer bonds may be left out.", "Another form of this crystal is 5 meV per atom lower, so this one may be unstable to a distortion that this supercell can't hold.", "The remaining notes are on the crystal's structure and ground state.", "In r²SCAN+rVV10, a gap as narrow as this crystal's is often half the real one, or less."]}, "run_times": {"this_property": ["Our DFT code, r²SCAN single point, 2 runs (4 atoms): 4 s (75 k-points) and 8 s (320 k-points) on 4 vCPUs (AMD EPYC).", "Our DFT code, r²SCAN single point with band energies, 4 runs (4 atoms, 196 k-points): from 7 s (bands at 7 k-points) to 11 s (bands at 117 k-points) on 4 vCPUs (AMD EPYC), summing to 35 s.", "Our DFT code, HSE06 single point (4 atoms, 144 k-points): 26 s on 16 vCPUs (AMD EPYC).", "Our DFT code, HSE06 single point with band energies (4 atoms, 144 k-points, bands at 4 k-points): 45 s on 16 vCPUs (AMD EPYC).", "Our DFT code, r²SCAN DFPT permittivity and Born charges with their ground state (4 atoms, 75 k-points): 2.5 min on 4 vCPUs (AMD EPYC).", "Our DFT code, r²SCAN DFPT Γ-point phonons with their ground state (4 atoms, 75 k-points): 6.7 min on 4 vCPUs (AMD EPYC).", "pydefect, finite-size charge corrections, 25 runs: 2 to 4 s each on 4 vCPUs, summing to 60 s.", "Its runs, timed or not, include those on the perfect crystal, and any on an element, but not those behind its hull of competing phases."]}}